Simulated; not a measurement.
{"formula": "SrCuNiF6", "space_group": "C2", "property": "relaxed structure and formation energy", "method": {"name": "r²SCAN+U (U = 3 eV on Cu and 2.4 eV on Ni)", "program": "dft", "known_error": "On oxides, oxysalts and halides of mono- and divalent Cu in our tests, each left out of the fit of its elements' energies, it missed measured formation enthalpies by 0.02 eV per atom on average. Its competing phases and elements may have used one too. Put on one zero, their energies agreed within 0.13 meV per atom in nine of ten, but about one magnetic run in fifty ended in another state."}, "notes": ["A learned potential took the relaxation's first steps, and DFT finished it. No distortion of lower symmetry was looked for, except any that an order of spins or orbitals brings, so the crystal may be unstable against one.", "The hull is built from a list of measured and predicted phases of these elements, in the same method. Most of those were relaxed by a learned potential and then loosely by DFT, which in a few left the potential's cell as it was.", "The energies of the metals with a U, and of O₂, F₂ and Cl₂, each have a shift that is fitted to measured formation enthalpies.", "In our tests on fluorides of Cr and Co, the method favoured the metal's higher valence by about 0.2 eV per metal atom, which bears on the energy above the hull.", "A label such as F1 counts that element's sites, in the structure's order.", "The formation energy is relative to fcc Sr (ferromagnetic in r²SCAN, unlike the real metal; the moments lower it by about 8 meV per atom), Cu's fitted energy, Ni's fitted energy and F₂'s fitted energy.", "Our list of phases has no other structure of this formula, so none was compared.", "In our tests on five chlorides and bromides, the gap in r²SCAN with a U was up to 1.5 eV too narrow. We have tested no fluoride, whose gap may be several eV too narrow.", "r²SCAN+U can choose the wrong magnetic order, or give one to a crystal that really has none.", "Where Cu is beyond divalent, the gap and the moments can be false: r²SCAN with a U gave both to LaCuO₃, whose films are paramagnetic metals (Wang et al., arXiv:2504.07369, 2025)."], "caution": "Some of these results are doubtful; see the notes after them.", "values": {"formation_energy_eV_per_atom": -2.79, "energy_above_hull_meV_per_atom": 34, "band_gap_eV": 2.75, "gap_is_direct": true, "least_direct_gap_eV": 2.75, "density_g_per_cm3": 4.27, "volume_Å3_per_atom": 13.98, "magnetic_order": "ferromagnetic", "kind_of_order_is_decided_in_this_method": false, "net_moment_μB_per_formula_unit": 3.0, "dimensions_of_bonding": 3, "is_polar": true, "nearest_neighbours_Å": {"Cu–F": 1.94, "Ni–F": 1.97, "Sr–F": 2.4}, "neighbours": {"Sr": "6 F (2 at 2.40, 2 at 2.45 and 2 at 2.46 Å) [SrF₆ octahedron, angles 85 to 101°]", "Cu": "6 F (4 at 1.94 and 2 at 2.21 Å) [CuF₆ octahedron, uneven bonds, angles 80 to 94°]", "Ni": "6 F (2 at 1.97 and 4 at 2.03 Å) [NiF₆ octahedron, angles 80 to 99°]", "F1": "1 Cu at 1.94 Å, 1 Ni at 2.03 Å (Cu–F–Ni 98°) and 1 Sr at 2.45 Å", "F2": "1 Ni at 1.97 Å, 1 Cu at 2.21 Å and 1 Sr at 2.40 Å", "F3": "1 Cu at 1.94 Å, 1 Ni at 2.03 Å (Cu–F–Ni 101°) and 1 Sr at 2.46 Å"}, "shortest_distances_of_other_pairs_Å": {"Cu–Ni": 2.99, "Sr–Cu": 3.92, "Sr–Ni": 3.97}, "lowest_mixture_of_other_formulas": [{"formula": "SrCuF4", "space_group": "I4/mcm", "share_of_atoms": 0.667, "formation_energy_eV_per_atom": -3.081, "structure_is_from": "the Materials Project"}, {"formula": "NiF2", "space_group": "P4_2/mnm", "share_of_atoms": 0.333, "formation_energy_eV_per_atom": -2.309, "structure_is_from": "the Materials Project"}], "energy_above_that_mixture_meV_per_atom": 34}, "structure": {"cell": {"a": 5.392, "b": 8.896, "c": 5.248, "beta": 91.97}, "sites": [["Sr", "2a", 0, 0, 0], ["Cu", "2b", 0, 0.3277, 0.5], ["Ni", "2b", 0, 0.6639, 0.5], ["F", "4c", 0.1345, 0.4893, 0.7104], ["F", "4c", 0.1678, 0.8085, 0.7325], ["F", "4c", 0.1814, 0.1756, 0.6954]], "relaxed_in": "r²SCAN+U (U = 3 eV on Cu and 2.4 eV on Ni)", "before_relaxation": {"source": "a calculated one from the Alexandria database", "space_group": "C2", "cell": {"a": 5.521, "b": 8.959, "c": 5.27, "beta": 92.62}, "sites": [["Sr", "2a", 0, 0, 0], ["Cu", "2b", 0, 0.3271, 0.5], ["Ni", "2b", 0, 0.665, 0.5], ["F", "4c", 0.1344, 0.4887, 0.7111], ["F", "4c", 0.1626, 0.8076, 0.7385], ["F", "4c", 0.1821, 0.1748, 0.6932]]}}, "notes_on_the_results": {"notes": ["Another state ties with parallel spins, which are shown by convention.", "The lowest orders that were compared lie within 1 meV per magnetic atom of each other, so in this method the crystal would order only below about 10 K, if at all, unless other pairs of spins couple more strongly.", "The magnetic order is undecided, since the lowest states are too close to rank with confidence.", "The gap depends on the order: in r²SCAN+U and on the same k-points, another state, with opposed spins and no net moment, has a gap that is 0.08 eV wider.", "Occupations of the d shells' natural orbitals, out of 1 for each spin, with U = 3 eV on Cu and 2.4 eV on Ni: Cu, majority 1.00 × 3, 0.99 × 2 and minority 1.00 × 3, 0.99, 0.20; Ni, majority 1.00 × 5 and minority 1.00 × 3, 0.11, 0.10.", "The electrons with a U may settle in several states, and this is the lowest that a search found in this cell.", "The band gap is direct, at the zone-boundary point k = (0, 1, 0.5). Both edges of the gap belong to the minority spin. Here k is in the reciprocal axes of the conventional cell."]}, "run_times": {"relaxation_and_ground_state": ["The learned potential PET-OMat, first guess at the structure, which DFT may not use (9 atoms): 9 s on 4 vCPUs (AMD EPYC).", "r²SCAN+U single point, 17 runs: from 11 s (9 atoms, 45 k-points, spin-polarised, light settings) to 34 s (18 atoms, 45 k-points, spin-polarised, light settings) on 4 vCPUs (AMD EPYC), summing to 5.8 min.", "r²SCAN+U single point, 7 runs (spin-polarised): from 12 s (18 atoms, 48 k-points, light settings) to 28 s (18 atoms, 150 k-points) on 16 vCPUs (AMD EPYC), summing to 1.9 min.", "r²SCAN+U search for the lowest filling of the orbitals, 2 runs (9 atoms, 3×3×3 k-mesh, spin-polarised, light settings): 12 to 44 s each on 4 vCPUs (AMD EPYC).", "r²SCAN+U relaxation (9 atoms, 72 k-points, spin-polarised, 6 steps): 12 s on 16 vCPUs (AMD EPYC).", "r²SCAN+U single point with band energies, 3 runs (9 atoms, 300 k-points, spin-polarised): from 13 s (bands at 17 k-points) to 25 s (bands at 152 k-points) on 16 vCPUs (AMD EPYC), summing to 53 s.", "Together these used 75 vCPU-minutes."]}}